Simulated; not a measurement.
{"formula": "TaFe2", "space_group": "P6_3/mmc", "property": "relaxed structure and formation energy", "method": {"name": "r²SCAN", "program": "dft", "known_error": "On magnetic metals in our tests, it missed measured formation enthalpies by 0.08 eV per atom and volumes by 2% on average. Its competing phases and elements may have used one too. Put on one zero, their energies agreed within 0.13 meV per atom in nine of ten, but about one magnetic run in fifty ended in another state."}, "notes": ["A learned potential took the relaxation's first steps, and DFT finished it. No distortion of lower symmetry was looked for, except any that an order of spins or orbitals brings, so the crystal may be unstable against one.", "The values with spin–orbit coupling rest on a further run, with no atom moved and the spins started along c. All the others leave it out.", "The hull is built from a list of measured and predicted phases of these elements, in the same method. Most of those were relaxed by a learned potential and then loosely by DFT, which in a few left the potential's cell as it was.", "In our tests the cohesive energies of 22 transition metals missed by 0.4 eV per atom on average, and a compound carries its elements' errors in proportion.", "The states at the Fermi level are averaged over about 0.1 eV.", "A label such as Fe1 counts that element's sites, in the structure's order.", "The formation energy is relative to bcc Ta and ferromagnetic bcc Fe.", "The relaxed crystal is itself among the listed phases, one from the Materials Project.", "r²SCAN puts the magnetic metals Cr, Fe and Co too low in energy beside many of their compounds, so one that has been made can seem unstable, most of all where that element is among its competing phases. In our tests, the formation energies of CoSb, Co₂P, Zr₂Co, HfCo₂, FeGe, FeSi and Cr₃Si lay about 0.1 to 0.2 eV per atom above measured ones, but those of Pt's alloys with Cr or Fe (CrPt₃, FePt, FePt₃ and Fe₃Pt) lay about as far below.", "r²SCAN can give a metal moments that are too large, or that the real one lacks, and can choose the wrong order."], "caution": "Some of these results are doubtful; see the notes after them.", "structure": {"cell": {"a": 4.863, "c": 7.907}, "sites": [["Ta", "4f", "1/3", "2/3", 0.0578], ["Fe", "2a", 0, 0, 0], ["Fe", "6h", 0.8307, 0.6614, 0.25]], "relaxed_in": "r²SCAN", "before_relaxation": {"source": "a calculated one from the Materials Project", "space_group": "P6_3/mmc", "cell": {"a": 4.865, "c": 7.906}, "sites": [["Ta", "4f", "1/3", "2/3", 0.0577], ["Fe", "2a", 0, 0, 0], ["Fe", "6h", 0.8307, 0.6614, 0.25]]}}, "values": {"formation_energy_eV_per_atom": -0.083, "energy_above_hull_meV_per_atom": 0, "cohesive_energy_eV_per_atom": 5.85, "band_gap_eV": 0.0, "states_at_fermi_level_per_eV_per_atom": 0.84, "unenhanced_sommerfeld_coefficient_mJ_per_K2_per_mol_of_atoms": 1.99, "density_g_per_cm3": 12.0, "volume_Å3_per_atom": 13.5, "magnetic_order": "ferromagnetic", "kind_of_order_is_decided_in_this_method": true, "net_moment_μB_per_formula_unit": 4.31, "formation_energy_with_spin_orbit_eV_per_atom": -0.088, "band_gap_with_spin_orbit_eV": 0.0, "states_at_fermi_level_with_spin_orbit_per_eV_per_atom": 0.86, "dimensions_of_bonding": 3, "is_polar": false, "nearest_neighbours_Å": {"Fe–Fe": 2.39, "Ta–Fe": 2.8}, "neighbours": {"Ta": "12 Fe (3 at 2.80, 3 at 2.84 and 6 at 2.87 Å) and 4 Ta (3 at 2.95 and 1 at 3.04 Å)", "Fe1": "6 Fe at 2.44 Å and 6 Ta at 2.84 Å [icosahedron]", "Fe2": "6 Fe (2 at 2.39, 2 at 2.44 and 2 at 2.47 Å) and 6 Ta (2 at 2.80 and 4 at 2.87 Å) [icosahedron]"}, "lowest_mixture_of_other_formulas": [{"formula": "TaFe3", "space_group": "R3m", "share_of_atoms": 0.606, "formation_energy_eV_per_atom": -0.062, "structure_is_by_analogy": true}, {"formula": "Ta6Fe7", "space_group": "R-3m", "share_of_atoms": 0.394, "formation_energy_eV_per_atom": -0.094, "structure_is_from": "the Materials Project"}], "energy_above_that_mixture_meV_per_atom": -9}, "measured": ["The measured resistivity is 100 μΩ cm, of which about 20 μΩ cm is residual, at room temperature, by a four-terminal ac technique, on a polycrystal (Brando et al., arXiv:1606.09416, 2016).", "Measured: band gap 0 eV (metallic, no gap).", "Measured: formation enthalpy -13.8 kcal/mol, or -0.199 eV/atom (298 K).", "Measured: formation enthalpy -57.8 kJ/mol."], "notes_on_the_results": {"notes": ["Another structure of this formula, one built by analogy with a form of NbFe₂, in space group Fd-3m, lies 3 meV per atom above the crystal, which counts as a tie, and has nearly the same volume."]}, "run_times": {"relaxation_and_ground_state": ["r²SCAN single point, 12 runs: from 7 s (12 atoms, 75 k-points, spin-polarised) to 2.5 min (24 atoms, 160 k-points, spin-polarised, light settings) on 4 vCPUs, summing to 11 min.", "r²SCAN single point (24 atoms, 300 k-points, spin-polarised): 4 s on one H100 GPU.", "r²SCAN relaxation (12 atoms, 320 k-points, spin-polarised, 6 steps): 36 s on 4 vCPUs (Intel Xeon 6975P-C).", "r²SCAN relaxation, 2 runs (24 atoms, 128 k-points, spin-polarised): 4 s (6 steps) and 5 s (7 steps) on one H100 GPU.", "r²SCAN single point with band energies (12 atoms, 700 k-points, bands at 138 k-points, spin-polarised): 46 s on 4 vCPUs (Intel Xeon 6975P-C).", "r²SCAN single point with density of states (12 atoms, 144 k-points, 1,152-point k-mesh for the density of states, spin-polarised): 84 s on 4 vCPUs (AMD EPYC 7R43).", "r²SCAN+SOC single point with density of states (12 atoms, 144 k-points, 1,152-point k-mesh for the density of states): 12 s on one H100 GPU.", "Together these used 56 vCPU-minutes and 25 s of an H100."]}}